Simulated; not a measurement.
{"formula": "Zr4CuSi", "space_group": "P4/mcc", "property": "magnetic moments under pressure", "method": {"name": "r²SCAN, from cells of slightly less and more volume with the shape and atoms relaxed, at 0 K", "program": "dft", "known_error": "In our tests of r²SCAN on three strongly magnetic metals, the net moment's fall with pressure was within 12% of the measured one in two of them, but three times too small in YFe₂, and in 29 crystals whose d ln m/d ln V was 1 or more, another meta-GGA found no magnetic order in half, and typically differed by a factor of two in the rest."}, "caution": "The crystal's structure or ground state is in some doubt; see the notes after the results.", "values": {"log_moment_slope_with_log_volume": 4.83, "hydrostatic_bulk_modulus_GPa": 119}, "structure": {"cell": {"a": 6.642, "c": 5.246}, "sites": [["Zr", "8m", 0.1569, 0.3455, 0], ["Cu", "2a", 0, 0, 0.25], ["Si", "2c", 0.5, 0.5, 0.25]], "relaxed_in": "r²SCAN", "starting_structure": "a calculated one from the Alexandria database"}, "ground_state": {"method": "r²SCAN", "program": "dft", "energy_above_hull_meV_per_atom": 38, "magnetic_order": "ferromagnetic", "kind_of_order_is_decided_in_this_method": false}, "notes_on_the_results": {"notes": ["With 2% less and more volume (steps of 0.02 in ln V), and the shape and atoms relaxed, in the same magnetic order, the pressure changes by +2.46 and −2.31 GPa, which is a bulk modulus of 119 GPa. Each 1% of volume changes a by 0.30% and c by 0.39%.", "The integral of the spin density's size, which is 0.12 μB per atom, changes by −11.91% when squeezed and by +7.39% when stretched, so d ln m/d ln V is 4.83. The net moment changes by −0.080 and +0.050 μB per formula unit.", "The remaining notes are on the crystal's structure and ground state.", "The magnetic order is undecided, since the lowest states are too close to rank with confidence. DFT often gives a metal weak moments that the real one lacks, so this one's may not be real."]}, "run_times": {"this_property": ["r²SCAN relaxation in a fixed cell, 7 runs (12 atoms, 384 k-points, spin-polarised): from 20 s (1 step) to 44 s (3 steps) on 16 vCPUs (AMD EPYC), summing to 3.2 min."]}}